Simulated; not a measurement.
{"formula": "KHg2MnCl8", "space_group": "P-1", "property": "magnetic ground state among collinear orders", "method": {"name": "r²SCAN+U+rVV10 (U = 1.7 eV on Mn)", "program": "dft", "known_error": "On oxides and halides with a U in our tests, it told rightly whether a magnet has a net moment or is an antiferromagnet in 158 of 184, missed measured ordered moments by 0.3 μB on average, and gave an order to 10 of 11 that really have none. Its competing phases and elements may have used any of our builds. Put on one zero, their energies agreed within 0.13 meV per atom in nine of ten, but about one magnetic run in fifty ended in another state."}, "notes": ["The moments are spins alone, and a site's is that within a sphere whose radius is about 0.4 of its atom's shortest bond.", "A label such as Cl1 counts that element's sites, in the structure's order.", "The values with spin–orbit coupling rest on a further run, with no atom moved and the spins started along c. All the others leave it out.", "In our tests on five chlorides and bromides, the gap in r²SCAN with a U was up to 1.5 eV too narrow."], "caution": "Some of these results are doubtful; see the notes after them.", "values": {"magnetic_order": "antiferromagnetic", "kind_of_order_is_decided_in_this_method": true, "net_moment_μB_per_formula_unit": 0.0, "site_moments_μB": {"Mn": [3.74, -3.74], "Cl1": [0.03, -0.03], "Cl2": [0.04, -0.04], "Cl3": [0.04, -0.04]}, "with_spin_orbit": {"sizes_of_spin_moments_μB": {"Mn": 3.74}}, "without_it_on_the_same_k_points": {"sizes_of_spin_moments_μB": {"Mn": 3.74}}, "list_of_orders": [{"order": "the ground state's order (spins opposed in none of the Mn–Mn pairs at 6.15 Å, all at 6.33 Å and all at 8.59 Å)", "energy_meV_per_magnetic_atom": -1.1}, {"order": "spins opposed in all of the Mn–Mn pairs at 6.15 Å, none at 6.33 Å and all at 8.59 Å", "energy_meV_per_magnetic_atom": -1.0}, {"order": "spins opposed in none of the Mn–Mn pairs at 6.15 Å, all at 6.33 Å and none at 8.59 Å", "energy_meV_per_magnetic_atom": -0.9}, {"order": "spins opposed in all of the Mn–Mn pairs at 6.15 Å, none at 6.33 Å and none at 8.59 Å", "energy_meV_per_magnetic_atom": -0.8}, {"order": "parallel spins", "energy_meV_per_magnetic_atom": 0}]}, "structure": {"cell": {"a": 6.326, "b": 6.145, "c": 8.748, "alpha": 112.15, "beta": 92.32, "gamma": 102.2}, "sites": [["K", "1a", 0, 0, 0], ["Hg", "2i", 0.4733, 0.7227, 0.225], ["Mn", "1b", 0, 0, 0.5], ["Cl", "2i", 0.0719, 0.6658, 0.224], ["Cl", "2i", 0.2232, 0.8884, 0.6623], ["Cl", "2i", 0.2925, 0.2682, 0.4801], ["Cl", "2i", 0.4929, 0.284, 0.089]], "relaxed_in": "r²SCAN+U+rVV10 (U = 1.7 eV on Mn)", "starting_structure": "a calculated one from the Alexandria database"}, "ground_state": {"method": "r²SCAN+U+rVV10", "program": "dft", "energy_above_hull_meV_per_atom": 45}, "notes_on_the_results": {"notes": ["By their coarse meshes of k-points, the list's energies can be several meV off.", "The crystal's relaxation moved far from the starting structure.", "Spins are parallel out to 6.15 Å, and opposed in all of the Mn–Mn pairs at 6.33 Å and in all at 7.83 Å. The spins form alternating (1 0 −1) layers, 5.2 Å apart. With its spins parallel, the net moment is 4.00 μB per formula unit, which counts the spin outside the spheres too.", "This is the lowest state found from 12 collinear starts. The list's distances and energies, per Mn, are from rougher runs with fewer k-points, on the structure relaxed from parallel spins. With the full k-points, and relaxed only where that promised a gain, this state lies 1.1 meV per Mn below parallel spins. Relaxing this order promised next to no gain, so its structure is the one to which the parallel start relaxed. The list leaves out further states, from −0.6 up.", "The electrons with a U may settle in several states, and this is the lowest that a search found in this cell."]}}